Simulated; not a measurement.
{"formula": "Sr2MgGe2O7", "space_group": "P-42_1m", "property": "lattice thermal conductivity", "of": {"temperature_K": 300}, "method": {"name": "the phonons' Boltzmann equation with three-phonon, four-phonon and isotope scattering, and wave-like tunnelling between branches, on forces from r²SCAN", "program": "The DFT code, phono3py 4.13 and FourPhonon 1.3, with our own scripts for the force constants", "known_error": "Our test against measurement left out runs that failed such a check."}, "notes": ["The crystal is taken as perfectly ordered, and any mixing of its elements on one kind of site, as in a solid solution, would usually lower the conductivity, and greatly if their masses differ widely.", "An element's sites are numbered in the order in which the structure lists them.", "Wavevectors q are in the reciprocal axes of the conventional cell.", "The remaining notes are on the crystal's structure and ground state.", "The gap in r²SCAN is typically 20 to 30% too narrow, by our tests."], "caution": "Some of these results are doubtful; see the notes after them.", "structure": {"cell": {"a": 8.175, "c": 5.318}, "sites": [["Sr", "4e", 0.1652, 0.6652, 0.4917], ["Mg", "2a", 0, 0, 0], ["Ge", "4e", 0.3572, 0.8572, 0.0505], ["O", "2c", 0, 0.5, 0.817], ["O", "4e", 0.3615, 0.8615, 0.7261], ["O", "8f", 0.0816, 0.1783, 0.7949]], "relaxed_in": "r²SCAN", "starting_structure": "a calculated one from the Materials Project"}, "values": {"conductivity_W_per_m_K": null}, "ground_state": {"method": "r²SCAN", "program": "dft", "energy_above_hull_meV_per_atom": 0, "magnetic_order": "none"}, "notes_on_the_results": {"notes": ["The conductivity isn't settled, since the mesh of phonons is too coarse for it.", "The solution itself came to 1.35 W/(m K), as a mean over directions. That and the figures below may be far off, and count as no values. The force constants were fitted to the forces in 58 randomly displaced supercells, with Born charges found by perturbation theory with r²SCAN.", "By direction, the solution came to 1.48 W/(m K) in the plane of a and b, and 1.09 along c. These values by direction aren't settled, since the mesh of phonons is too coarse for them.", "The heat capacity is 2.13 MJ/(m³ K). In displacements as large as classical thermal motion's, the cubic forces are 16% of the harmonic ones. The strongest bonds set that figure, which says little of a loosely held atom. Over all the modes, most of which carry little heat, the phonons' widths are on average 6.0% of their frequencies. Four-phonon collisions make 28% of the scattering of those that carry the heat.", "Half of the heat is carried by phonons below 52 cm⁻¹, and nine tenths below 364, in a spectrum that reaches 867 and whose widest gap runs from 589 to 727. Half is carried by free paths of over 9.3 nm, in modes that hold 0.42% of the heat capacity. Half is carried by phonons that are faster than 2.8 km/s, and half by those that live longer than 3.4 ps. These medians follow whichever modes still carry the heat, so more scattering can raise them.", "By frequency, in steps of 100 cm⁻¹ from zero, the shares of the heat are 69, 10, 8, 6, 1 and 2%, with 3% above 600. By branch, counted from the lowest at each wavevector, the first 6 carry 11, 28, 17, 4, 2 and 1%, and the other 66 together 35%.", "These are the 8 modes with the largest shares of the heat on this mesh of 225 wavevectors, each with its number of equivalent wavevectors, its frequency, speed and lifetime, and their joint share: branch 2 at q = (1/5, 0, 0), ×4, 28 cm⁻¹, 3.3 km/s, 26 ps, 13.7%; branch 2 at q = (1/5, 0, 1/9), ×8, 34 cm⁻¹, 3.0 km/s, 9.2 ps, 6.5%; branch 3 at q = (1/5, 0, 0), ×4, 44 cm⁻¹, 4.8 km/s, 5.7 ps, 6.2%; branch 3 at q = (0, 0, 1/9), ×2, 40 cm⁻¹, 5.6 km/s, 10 ps, 6.2%; branch 1 at q = (1/5, 0, 1/9), ×8, 33 cm⁻¹, 2.9 km/s, 9.3 ps, 6.0%; branch 4 at q = (1/5, 1/5, 0), ×4, 65 cm⁻¹, 4.7 km/s, 4.1 ps, 3.5%; branch 2 at q = (1/5, 1/5, 1/9), ×8, 41 cm⁻¹, 2.9 km/s, 3.9 ps, 2.2%; branch 7 at q = (0, 0, 2/9), ×2, 77 cm⁻¹, 5.2 km/s, 3.8 ps, 1.6%. The modes nearest Γ also stand for the longer waves that the mesh misses, so their shares, and those of the lowest frequencies, depend on the mesh. The four-phonon rates are sampled at random, so the lifetime and share of a mode that is scattered mostly that way can be far off.", "It would be 28% higher without four-phonon scattering, 1% higher with one isotope of each element, and the same by relaxation times, which treat every collision as resisting the flow. Tunnelling between modes gives 38% of it, or 0.51 W/(m K), which is left out of the shares of the heat above. Our own correction for the longest sound waves, which phono3py's mesh samples poorly, gives 12% of the conductivity. In grains of 100 nm, whose walls scatter every phonon, it is 1.19 W/(m K), or 88% as much. Of the heat in those grains, tunnelling aside, half is carried below 65 cm⁻¹ and nine tenths below 384, and the lowest three branches carry 49%. Tunnelling isn't calculated again for the mean values without four-phonon scattering, with one isotope of each element and in grains, but is held at 0.51 W/(m K).", "By the fitted force constants, the lowest optical mode at Γ is 66 cm⁻¹, moving the atoms mostly perpendicular to c, with 95% of its kinetic energy on Sr; and the lowest mode of the waves that double the cell, at X, is 42 cm⁻¹, with 42% of its kinetic energy on Sr, 35% on O (23% on O3) and 20% on Ge.", "At 300 K its phonons are strongly damped. Heat then also shifts their frequencies, which is left out, and can change the value by a third or more.", "A separate calculation of its harmonic spectrum, by frozen waves, found no imaginary mode at its own wavevectors."]}, "run_times": {"this_property": ["Drawing of randomly displaced supercells: 2 s on 4 vCPUs (AMD EPYC).", "r²SCAN single point, 62 runs: from 9 s (72 atoms, 4 k-points) to 38 s (120 atoms, 2×2×2 k-mesh) on 16 vCPUs (AMD EPYC), summing to 18 min.", "r²SCAN DFPT permittivity and Born charges with their ground state (24 atoms, 24 k-points, further k-points of its own for the field's response): 29 s on 16 vCPUs (AMD EPYC).", "phono3py and FourPhonon, phonon Boltzmann transport with three-phonon scattering and randomly sampled four-phonon processes, after a fit of force constants to given forces (24 atoms, 225 three-phonon q-points): 3.7 min on 16 vCPUs (AMD EPYC).", "Together these used 5.9 vCPU-hours."]}}